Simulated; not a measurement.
{"formula": "AmMoO6", "space_group": "P2_1/c", "property": "magnetic ground state among collinear orders", "method": {"name": "r²SCAN", "program": "dft", "known_error": "On compounds of Ce, Yb and the actinides in our tests, it told rightly whether a magnet has a net moment or is an antiferromagnet in 29 of 41, and gave moments to 30 of 43 that have no magnetic order."}, "notes": ["The moments are spins alone, and a site's is that within a sphere whose radius is about 0.4 of its atom's shortest bond.", "A label such as O1 counts that element's sites, in the structure's order.", "The values with spin–orbit coupling rest on a further run, with no atom moved and the spins started along c. All the others leave it out.", "Nearly all the compounds of Am from which the hull is built are copies of like elements' compounds, so a missing competing phase is likelier than usual.", "A partly filled 5f shell has several states in r²SCAN, and a calculation can end in one that is up to 0.1 eV per atom above the lowest, with another gap and another ranking of the magnetic orders. In our tests against measurement, r²SCAN bound trivalent americium too weakly, by about 0.8 eV for each Am atom, and tetravalent by 0.4. So it can make americium divalent where it really isn't.", "The moments on americium are the spins alone, without the orbital moment, which opposes the spin and is usually as large or larger. The real moments on americium, and their order, may be quite different, or they may vanish.", "r²SCAN puts the filled 5f levels of americium too high and the empty ones too low, so the real gap may be much wider than r²SCAN's, as it was by 1.5 to 2 eV in our tests of three dioxides."], "caution": "Some of these results are doubtful; see the notes after them.", "structure": {"cell": {"a": 7.274, "b": 5.665, "c": 13.847, "beta": 103.38}, "sites": [["Am", "4e", 0.1768, 0.2122, 0.354], ["Mo", "4e", 0.2803, 0.579, 0.6093], ["O", "4e", 0.1028, 0.4761, 0.2924], ["O", "4e", 0.1243, 0.6841, 0.1125], ["O", "4e", 0.202, 0.0936, 1.0014], ["O", "4e", 0.2451, 0.5517, 0.9133], ["O", "4e", 0.2797, 0.0935, 0.2147], ["O", "4e", 0.4887, 0.1811, 0.886]], "relaxed_in": "r²SCAN", "starting_structure": "a guess, made by putting other elements into another crystal's structure, with its cell estimated from like compounds, by learned potentials and a fit to DFT's volumes"}, "values": {"magnetic_order": "ferrimagnetic", "kind_of_order_is_decided_in_this_method": false, "net_moment_μB_per_formula_unit": 1.5, "magnetisation_T": 0.13, "site_moments_μB": {"Am": [2.55, -2.55], "O1": [0.16, -0.16], "O4": [0.18, -0.18]}, "with_spin_orbit": {"sizes_of_spin_moments_μB": {"Am": 2.37, "O": {"from": 0.0, "to": 0.16}}, "net_spin_moment_μB_per_formula_unit": 1.42}, "without_it_on_the_same_k_points": {"sizes_of_spin_moments_μB": {"Am": 2.55, "O": {"from": 0.0, "to": 0.18}}, "net_spin_moment_μB_per_formula_unit": 1.5}, "list_of_orders": [{"order": "spins opposed in all of the Am–Am pairs at 4.42 Å, none at 5.67 Å and none at 5.79 Å", "energy_meV_per_magnetic_atom": -1.1}, {"order": "spins opposed in all of the Am–Am pairs at 4.42 Å, none at 5.67 Å and all at 5.79 Å", "energy_meV_per_magnetic_atom": -0.8}, {"order": "spins opposed in half of the Am–Am pairs at 4.42 Å, all at 5.67 Å and none at 5.79 Å", "energy_meV_per_magnetic_atom": -0.8}, {"order": "spins opposed in half of the Am–Am pairs at 4.42 Å, all at 5.67 Å and all at 5.79 Å", "energy_meV_per_magnetic_atom": -0.8}, {"order": "the ground state's order (spins opposed in half of the Am–Am pairs at 4.42 Å, none at 5.67 Å and half at 5.79 Å)", "energy_meV_per_magnetic_atom": -0.4}, {"order": "parallel spins", "energy_meV_per_magnetic_atom": 0}]}, "ground_state": {"method": "r²SCAN", "program": "dft", "energy_above_hull_meV_per_atom": 65}, "notes_on_the_results": {"notes": ["By their coarse meshes of k-points, the list's energies can be several meV off.", "The magnetic order is undecided, since the lowest states are too close to rank with confidence. One of them has opposed spins and no net moment, and the values are for another. Spins are opposed in half of the Am–Am pairs at 4.42 Å and in none at 5.67 Å.", "No state is clearly lower than this one, of those found from 14 collinear starts. The list's distances and energies, per Am, are from rougher runs with fewer k-points, on the structure relaxed from parallel spins. With the full k-points, and relaxed only where that promised a gain, this state lies 0.5 meV per Am below parallel spins. Relaxing this order promised next to no gain, so its structure is the one to which the parallel start relaxed. The gap depends on the order: in r²SCAN and on the same k-points, another state, with opposed spins and no net moment, has a gap that is 0.11 eV wider. The list leaves out further states, from −0.5 up."]}}